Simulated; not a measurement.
{"formula": "SrSnS2", "space_group": "P2_1/c", "property": "Seebeck coefficient against doping and temperature", "of": {"carriers": "holes"}, "method": {"name": "Boltzmann equation at a constant relaxation time, on HSE06's bands with spin–orbit coupling, as our own script fitted them to its levels and r²SCAN's", "program": "The DFT code and BoltzTraP2 26.3.1", "known_error": "In our only tests with gaps over 1 eV in r²SCAN, on three oxides and TiCoSb, whose gaps reach 2.2 eV, it fell short of all 14 measured coefficients, typically by a third. Our checks add no k-points between the lines that a note describes, so a value can occasionally be off by several times what they show, above all where many bands cross near an edge, as in a supercell."}, "notes": ["Each mass is that of one parabolic band with as many holes and the same conductivity or Seebeck coefficient.", "The values without an axis are for grains of all orientations side by side. In so low a symmetry the axes are the conductivity's principal ones, which are found anew at each doping and temperature.", "While one sign of carrier conducts, the coefficient depends on how the relaxation time changes with energy, and not on its length. The second set of values has scattering in proportion to the density of states, which in doped crystals missed measurements by more, nearly always falling short, and sometimes had the wrong sign.", "Doping only moves the Fermi level in the static crystal's bands, which is crude at 10²¹ per cm³. Phonon drag and polarons are left out, and whether the crystal can be so doped or so heated isn't calculated.", "The remaining notes are on the crystal's structure and ground state.", "The gap in r²SCAN+rVV10 is typically 20 to 30% too narrow, by our tests."], "structure": {"cell": {"a": 5.94, "b": 11.751, "c": 5.986, "beta": 95.4}, "sites": [["Sr", "4e", 0.0451, 0.1226, 0.2617], ["Sn", "4e", 0.4688, 0.6265, 0.7041], ["S", "4e", 0.097, 0.1236, 0.7663], ["S", "4e", 0.4479, 0.6543, 0.1357]], "relaxed_in": "r²SCAN+rVV10", "starting_structure": "a calculated one from the Open Quantum Materials Database"}, "values": {"net_doping_per_cm3": [1e+18, 1e+19, 1e+20, 1e+21], "seebeck_coefficient_microvolt_per_K": {"300 K": [399, 210, 71, 37], "600 K": [499, 304, 137, 66], "900 K": [570, 374, 197, 89]}, "seebeck_coefficient_with_scattering_by_density_of_states_microvolt_per_K": {"300 K": [346, 160, 32, 10], "600 K": [434, 239, 70, 3], "900 K": [489, 292, 110, 6]}, "seebeck_coefficient_by_axis_microvolt_per_K": {"best conducting": {"300 K": [400, 211, 73, 42], "600 K": [502, 308, 141, 71], "900 K": [576, 380, 203, 93]}, "second": {"300 K": [399, 210, 71, 39], "600 K": [502, 307, 144, 69], "900 K": [580, 384, 209, 95]}, "third": {"300 K": [398, 209, 68, 20], "600 K": [492, 296, 122, 42], "900 K": [550, 353, 170, 68]}}, "conductivity_over_relaxation_time_1e18_per_ohm_m_s": {"300 K": [0.087, 0.85, 7.2, 41], "600 K": [0.075, 0.74, 6.5, 40], "900 K": [0.064, 0.63, 5.7, 37]}, "conductivity_over_relaxation_time_by_axis_1e18_per_ohm_m_s": {"best conducting": {"300 K": [0.096, 0.94, 8.1, 52], "600 K": [0.085, 0.84, 7.5, 50], "900 K": [0.074, 0.73, 6.7, 47]}, "second": {"300 K": [0.087, 0.85, 7.2, 51], "600 K": [0.076, 0.75, 6.7, 49], "900 K": [0.067, 0.66, 6.1, 46]}, "third": {"300 K": [0.077, 0.75, 6.2, 20], "600 K": [0.065, 0.64, 5.4, 20], "900 K": [0.052, 0.51, 4.4, 20]}}, "undoped_seebeck_coefficient_microvolt_per_K": {"900 K": -48}, "undoped_seebeck_coefficient_with_scattering_by_density_of_states_microvolt_per_K": {"900 K": 396}, "undoped_seebeck_coefficient_by_axis_microvolt_per_K": {"best conducting": {"900 K": -386}, "second": {"900 K": 205}, "third": {"900 K": 490}}, "undoped_conductivity_over_relaxation_time_1e18_per_ohm_m_s": {"900 K": 9.1e-05}, "undoped_conductivity_over_relaxation_time_by_axis_1e18_per_ohm_m_s": {"best conducting": {"900 K": 0.00015}, "second": {"900 K": 6.5e-05}, "third": {"900 K": 6.1e-05}}, "undoped_carriers_of_each_sign_per_cm3": {"900 K": 700000000000000.0}, "fermi_level_below_the_valence_band_top_eV": {"300 K": [-0.05, 0.01, 0.14, 0.42], "600 K": [-0.17, -0.05, 0.12, 0.41], "900 K": [-0.32, -0.13, 0.07, 0.38]}, "conductivity_mass_in_electron_masses": {"300 K": [0.33, 0.33, 0.39, 0.68], "600 K": [0.37, 0.38, 0.43, 0.71], "900 K": [0.44, 0.44, 0.49, 0.75]}, "seebeck_mass_in_electron_masses": {"300 K": [0.48, 0.49, 0.52, 1.2], "600 K": [0.52, 0.53, 0.58, 1.1], "900 K": [0.6, 0.61, 0.67, 1.1]}, "highest_power_factor_over_relaxation_time_1e10_W_per_m_K2_s": {"300 K": 6.0, "600 K": 17, "900 K": 31}, "doping_at_that_power_factor_per_cm3": {"300 K": 8e+20, "600 K": 8e+20, "900 K": 7e+20}, "seebeck_coefficient_at_that_power_factor_microvolt_per_K": {"300 K": 42, "600 K": 71, "900 K": 102}, "with_a_coefficient_of_at_least_100_microvolt_per_K": {"highest_power_factor_over_relaxation_time_1e10_W_per_m_K2_s": {"300 K": 4.3, "600 K": 13}, "doping_at_that_power_factor_per_cm3": {"300 K": 3e+19, "600 K": 2e+20}, "seebeck_coefficient_at_that_power_factor_microvolt_per_K": {"300 K": 134, "600 K": 100}}, "gap_of_these_bands_eV": 1.82}, "ground_state": {"method": "r²SCAN+rVV10", "program": "dft", "energy_above_hull_meV_per_atom": 0, "magnetic_order": "none"}, "notes_on_the_results": {"notes": ["The bands are r²SCAN's, corrected by a fit to HSE06's own levels at 36 k-points. Near the edges the fit misses a point that is left out of it by about 3 meV, on average.", "The bands have a gap of 1.82 eV, against a gap of 1.55 eV in r²SCAN with spin–orbit coupling.", "Within 0.3 eV of their top, the valence bands have maxima at a point near k = (0.47, 0, −0.35) (2 valleys). Here k is in the reciprocal axes of the conventional cell. Valleys with a barrier of under 15 meV between them count as one. Where two bands cross, the interpolation can make the crossing look like a valley.", "The sums count the calculated bands' states within 1.2 eV of the band edges, with BoltzTraP2's limit on the Fermi function's argument (fd._FD_XMAX) set to 60. For the second set, our script finds the mean squared velocity at each energy in bins of 0.005 meV, on up to eight randomly shifted k-meshes.", "BoltzTraP2 interpolated the bands from 2,854 k-points that symmetry leaves distinct, and misses further points near the edges by about 1 meV. The crystal's lattice planes lie up to 11.8 Å apart, so each k-point near a band edge was put on a line of 16 across the zone, at right angles to those planes. As a check, the sums were repeated with lines of half as many, and with a Fourier series that is smoother from one line to the next, each time with other random shifts. That changes the given tables of Seebeck coefficients and conductivities by 2% or less, with a coefficient's size taken as at least 86 μV/K and at most 500.", "The undoped values hang on the gap, and the coefficient above all on the assumption that electrons and holes have the same relaxation time. At 900 K the two sets disagree even in its sign, so the bands alone don't settle it. At 900 K they hold only for a perfect crystal, since a real one's defects can outnumber so few carriers. At 300 and 600 K so few carriers cross the gap that they aren't given.", "The highest power factor is sought among the dopings of 10¹⁷ to 10²¹ per cm³ that give the coefficient the carriers' own sign, and leave the Fermi level within 0.5 eV of the gap. At 300 and 600 K its coefficient is under 100 μV/K in size, so the carriers' own conduction of heat would leave a poor thermoelectric."]}, "run_times": {"this_property": ["r²SCAN single point (16 atoms, 24 k-points): 13 s on 4 vCPUs (AMD EPYC).", "r²SCAN single point (16 atoms, 100 k-points): 12 s on 16 vCPUs (AMD EPYC).", "r²SCAN single point with band energies, 2 runs (16 atoms, 24 k-points): 10 s (bands at 33 k-points) and 15 s (bands at 78 k-points) on 16 vCPUs (AMD EPYC).", "r²SCAN single point with band energies, 2 runs (16 atoms, 24 k-points, bands at 10 k-points): 15 to 16 s each on 4 vCPUs (AMD EPYC).", "r²SCAN+SOC single point with band energies, 11 runs (16 atoms, 24 k-points): from 24 s (bands at 39 k-points) to 85 s (bands at 71 k-points) on 16 vCPUs, summing to 9.2 min.", "Gaussian-process model of a hybrid's correction to the bands, 3 runs: 2 to 3 s each on 4 vCPUs (AMD EPYC), summing to 8 s.", "HSE06+SOC single point with band energies, 2 runs (16 atoms, 8 k-points, light settings): 4.0 min (bands at 12 k-points) and 4.2 min (bands at 18 k-points) on 16 vCPUs (Intel Xeon).", "r²SCAN+SOC single point with band energies, 24 runs (16 atoms, 24 k-points): from 57 s to 3.9 min (both of those: bands at 97 k-points) on 16 vCPUs (Intel Xeon), summing to 50 min.", "BoltzTraP2, band interpolation and Boltzmann transport, 3 runs (16 atoms, 12 bands): from 61 s (1,858 irreducible k-points) to 1.9 min (2,854 irreducible k-points) on 4 vCPUs, summing to 4.2 min.", "BoltzTraP2, band interpolation and search for valleys (16 atoms, 12 bands, 543 irreducible k-points): 14 s on 4 vCPUs (Intel Xeon).", "Together these used 19 vCPU-hours."]}}